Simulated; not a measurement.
{"formula": "CaRuB4", "space_group": "Cmmm", "property": "relaxed structure and formation energy", "method": {"name": "r²SCAN", "program": "dft", "known_error": "On alloys and other crystals with few anions or none in our tests, it missed measured formation enthalpies by 0.05 eV per atom and volumes by 1.5% on average. Its competing phases and elements may have used any of our builds. Put on one zero, their energies agreed within 0.13 meV per atom in nine of ten, but about one magnetic run in fifty ended in another state."}, "notes": ["A learned potential took the relaxation's first steps, and DFT finished it. No distortion of lower symmetry was looked for, except any that an order of spins or orbitals brings, so the crystal may be unstable against one.", "The hull is built from a list of measured and predicted phases of these elements, in the same method. Most of those were relaxed by a learned potential and then loosely by DFT, which in a few left the potential's cell as it was.", "In our tests the cohesive energies of 22 transition metals missed by 0.4 eV per atom on average, and a compound carries its elements' errors in proportion.", "The states at the Fermi level are averaged over about 0.1 eV.", "A label such as B1 counts that element's sites, in the structure's order.", "The formation energy is relative to fcc Ca, hcp Ru and α-rhombohedral B."], "values": {"formation_energy_eV_per_atom": -0.44, "energy_above_hull_meV_per_atom": 31, "cohesive_energy_eV_per_atom": 5.96, "band_gap_eV": 0.0, "states_at_fermi_level_per_eV_per_atom": 0.3, "unenhanced_sommerfeld_coefficient_mJ_per_K2_per_mol_of_atoms": 0.7, "density_g_per_cm3": 5.04, "volume_Å3_per_atom": 10.12, "magnetic_order": "none", "dimensions_of_bonding": 3, "is_polar": false, "nearest_neighbours_Å": {"B–B": 1.71, "Ru–B": 2.29, "Ca–B": 2.64}, "neighbours": {"Ca": "14 B at 2.64 to 2.75 Å and 4 Ru (2 at 3.04 and 2 at 3.10 Å)", "Ru": "10 B (2 at 2.29, 4 at 2.32 and 4 at 2.34 Å), 1 Ru at 2.56 Å and 4 Ca (2 at 3.04 and 2 at 3.10 Å)", "B1": "3 B (2 at 1.85 and 1 at 1.87 Å), 2 Ru at 2.29 Å and 4 Ca at 2.73 Å", "B2": "3 B (1 at 1.71 and 2 at 1.75 Å), 4 Ru at 2.34 Å and 2 Ca at 2.64 Å", "B3": "3 B (1 at 1.75, 1 at 1.79 and 1 at 1.85 Å), 2 Ru at 2.32 Å and 4 Ca (2 at 2.72 and 2 at 2.75 Å)"}, "shortest_distances_of_other_pairs_Å": {"Ca–Ca": 3.52}, "lowest_mixture_of_other_formulas": [{"formula": "CaB6", "space_group": "Pm-3m", "share_of_atoms": 0.473, "formation_energy_eV_per_atom": -0.477, "structure_is_from": "the Materials Project"}, {"formula": "Ca2Ru3B5", "space_group": "C2", "share_of_atoms": 0.451, "formation_energy_eV_per_atom": -0.466, "structure_is_by_analogy": true}, {"formula": "Ca2Ru7B8", "space_group": "P4_2/m", "share_of_atoms": 0.077, "formation_energy_eV_per_atom": -0.455, "structure_is_by_analogy": true}], "energy_above_that_mixture_meV_per_atom": 31}, "structure": {"cell": {"a": 7.35, "b": 9.386, "c": 3.519}, "sites": [["Ca", "4i", 0, 0.1988, 0], ["Ru", "4g", 0.326, 0, 0], ["B", "4h", 0.1275, 0, 0.5], ["B", "4j", 0, 0.4089, 0.5], ["B", "8q", 0.222, 0.3426, 0.5]], "relaxed_in": "r²SCAN", "before_relaxation": {"source": "a calculated one, made by putting other elements into a structure from the Materials Project or the Crystallography Open Database and relaxing it with the learned potential PET-OMat", "space_group": "Cmmm", "cell": {"a": 7.337, "b": 9.404, "c": 3.534}, "sites": [["Ca", "4i", 0, 0.1978, 0], ["Ru", "4g", 0.3233, 0, 0], ["B", "4h", 0.1269, 0, 0.5], ["B", "4j", 0, 0.4089, 0.5], ["B", "8q", 0.2219, 0.3428, 0.5]]}}, "notes_on_the_results": {"notes": ["Another structure of this formula, one from Alexandria in space group Pbam, lies 4 meV per atom below the crystal, which counts as a tie, and has nearly the same volume.", "No lower state came from starting with parallel or opposed spins.", "Its electrons could fill whole bands, but these overlap the next by at least 0.86 eV."]}, "run_times": {"relaxation_and_ground_state": ["The learned potential PET-MAD, first guess at the structure, which DFT may not use (12 atoms): 18 s on 4 vCPUs (AMD EPYC).", "r²SCAN single point, 8 runs (12 atoms): from 8 s (250 k-points, light settings) to 18 s (250 k-points, spin-polarised, light settings) on 4 vCPUs (AMD EPYC), summing to 96 s.", "r²SCAN single point, 4 runs (24 atoms, spin-polarised, light settings): from 7 s (5×5×5 k-mesh) to 10 s (144 k-points) on 16 vCPUs (AMD EPYC), summing to 35 s.", "r²SCAN relaxation (12 atoms, 300 k-points, 6 steps): 10 s on 16 vCPUs (AMD EPYC).", "r²SCAN single point with band energies (12 atoms, 384 k-points, bands at 297 k-points): 10 s on 16 vCPUs (AMD EPYC).", "Together these used 22 vCPU-minutes."]}}